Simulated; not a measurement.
{"material": "amorphous SiO₂/largely crystalline HfO₂ with an oxide layer of 50% In and 50% Nb, at 10.9×10¹⁴ cations/cm²", "family": "thinner and thicker dipole layers between amorphous silica and largely crystalline hafnia", "design": {"dopant": "Nb", "codopant": "In", "share": 50, "cations": 12}, "added_cations_1e14_per_cm2": {"In": 5.44, "Nb": 5.44}, "method": "Learned potentials made this structure. NEP89 quenched the two films, and PET-MAD relaxed them, and then, with every mass set to 25 u, melted the middle of the stack at 5000 K, held it at 3200 K for 4.5 ps, cooled it to 1400 K in 9 ps and then to 100 K, and relaxed it. r²SCAN at 500 eV (PAW, Γ point, dipole correction) then relaxed it for up to 12 steps, towards 0.12 eV/Å. Atoms tagged 0 stayed where the potentials put them, and those tagged 2 moved as one body. The undoped stacks' and crystalline oxides' values were calculated beforehand in the DFT code, with the same PAW files. A threshold shift is the vacuum step of a blank, which is the same stack with a layer of HfO₂, less this stack's. The blank's layer has as many cations as this one. What HSE06 adds to the blank is taken from a blank with eight. No cell was tested for whether bonds still join the silica to the hafnia.", "check_against_measurements": "At this dose the method failed its check. With La, Al and Y, mean shifts from the blank were 0.37 V off, where predicting no shift gives 0.29, though the three came out in the measured order. From the stack with no layer, which wasn't the check's zero, they were 0.20 V off. The measured values were interpolated or scaled from other doses, and the other elements and quantities are unchecked at this one. No measured shift was compared for In. No measured shift was compared for Nb.", "limits": "There is no silicon channel, gate metal or fixed charge, and the layer was put at the interface by hand. The potentials have no explicit long-range electrostatics. PET-MAD's energies favour large dipoles more than r²SCAN's do, so it probably exaggerates differences between layers. The slab's free faces can set its gap. The melt's height is fixed by an assumed volume for each oxide, which the added thickness mostly repeats.", "note": "This is one small glass. Its step scatters from glass to glass by 0.6 to 1.2 V, depending on the layer, so only the mean of many is a prediction. A state's shares are as the DFT code divides it among the atoms, and another division would give other shares.", "zero_of_the_shifts": "The blank only adds HfO₂ to HfO₂, which should shift nothing, yet its vacuum step lies 0.41 ± 0.05 V from that of the stack with no layer, for an unknown cause. So the zero of these shifts is unsure by about that much, and those from the blank were mostly more negative than the measured ones. This layer's mean shift is negative from the blank and positive from the stack with no layer, so the calculation doesn't show which way it moves a threshold.", "threshold_shift_of_all_cells_V": {"mean": -0.185, "standard_error": 0.071, "cells": 127, "mean_from_the_stack_with_no_layer": 0.226}, "r2SCAN": {"vacuum_step_hafnia_less_silica_eV": -1.694, "slab_gap_eV": 3.306, "highest_filled_state_shares": {"O": 0.94, "Si": 0.01, "Hf": 0.02, "In": 0.01, "Nb": 0.02}, "lowest_empty_state_shares": {"O": 0.37, "Si": 0.01, "Hf": 0.02, "In": 0.17, "Nb": 0.42}, "threshold_shift_V": 0.682, "largest_force_left_eV_per_angstrom": 0.114, "dopants": {"In": {"effective_coordination_number": 4.95, "oxygen_bond_angstrom": 2.127, "share_of_its_oxygens_on_Si": 0.36, "share_of_its_oxygens_on_Hf": 0.44}, "Nb": {"effective_coordination_number": 5.0, "oxygen_bond_angstrom": 1.944, "share_of_its_oxygens_on_Si": 0.28, "share_of_its_oxygens_on_Hf": 0.48}}, "Si_O_Si_bridges": 39, "oxygens_on_one_Si": 18, "O_O_bonds": 0}, "structure_from_the_learned_potentials": {"cell_angstrom": [10.5, 10.5, 31.0], "elements": "O O Si O O O O O O Si Si O Si Si Si O O O Si O O O Si O O O Si Si O O Si O O O Si O Si O O Si O O O O O Si O Si O Si Si O O Si Si Si O O O O O Si O O O O Si Si O O O O Hf O O Hf Hf O O Hf O O O Hf O O O O O O O O O Hf O O O Hf Hf O O Hf O Hf O O Hf O Hf O Hf O O O Hf O Hf Hf O O O O O Hf Hf O Hf Hf Hf Hf O O O O O O Hf O O O O Hf O O In O O O O O O O Nb Nb O Nb O Nb O O O O In In O O In O Nb O In O O In Nb O O O O O", "tags": "011110111000001011111011111000010110111000100010011000110110111011010101211221211111222112112222112221111222212121111222221121121111112211222222111111111111111111111111111111111111", "positions_angstrom": [[4.499, 5.243, 8.245], [2.194, 2.467, 9.582], [7.924, 4.151, 13.114], [9.805, 2.656, 15.863], [3.556, 9.195, 12.352], [5.368, 9.921, 8.075], [9.782, 5.967, 11.036], [9.67, 0.11, 10.768], [7.014, 5.388, 12.535], [0.792, 3.009, 8.896], [7.914, 2.068, 6.621], [8.447, 5.785, 8.755], [2.76, 0.124, 5.881], [0.438, 2.083, 6.111], [8.824, 6.767, 10.012], [2.792, 8.955, 5.468], [3.931, 4.716, 12.96], [9.574, 8.183, 9.8], [9.754, 8.089, 14.052], [9.897, 6.479, 13.77], [1.187, 8.705, 11.144], [0.823, 3.657, 5.726], [5.013, 9.241, 13.046], [6.263, 1.033, 10.084], [9.493, 8.694, 12.57], [4.789, 9.556, 14.666], [2.448, 2.006, 11.082], [3.788, 9.513, 8.268], [1.086, 4.467, 8.177], [6.609, 2.054, 5.616], [2.963, 7.455, 6.298], [5.187, 6.263, 10.693], [4.731, 3.863, 5.991], [5.532, 3.729, 10.374], [4.585, 5.013, 9.868], [4.02, 1.155, 5.462], [2.616, 4.614, 12.031], [8.467, 8.136, 15.074], [7.491, 7.239, 10.785], [8.201, 5.135, 7.298], [9.337, 1.757, 5.868], [6.716, 5.608, 6.729], [9.572, 4.172, 12.811], [8.079, 3.522, 7.325], [2.84, 0.066, 7.5], [6.01, 0.874, 8.491], [8.755, 1.494, 18.315], [5.057, 2.26, 6.149], [9.622, 5.495, 6.527], [10.335, 5.588, 12.489], [6.349, 6.667, 11.745], [3.342, 8.028, 7.775], [1.396, 0.926, 5.421], [5.08, 5.308, 6.716], [2.511, 9.608, 11.191], [7.679, 7.765, 16.446], [7.493, 1.018, 7.812], [1.847, 0.58, 11.492], [5.246, 5.106, 15.66], [1.676, 6.366, 6.315], [3.096, 4.835, 10.492], [9.33, 1.227, 15.208], [10.169, 2.999, 10.037], [4.261, 6.503, 5.918], [3.4, 9.62, 9.839], [2.894, 9.863, 17.968], [0.707, 5.04, 6.665], [10.08, 9.113, 11.076], [0.707, 1.94, 7.693], [5.329, 8.305, 18.569], [5.08, 1.998, 7.762], [5.802, 7.851, 12.727], [9.05, 4.726, 24.04], [0.839, 8.466, 18.004], [1.295, 5.542, 19.241], [3.799, 2.14, 25.146], [7.299, 2.14, 25.148], [9.218, 1.931, 21.281], [5.548, 6.089, 25.521], [5.753, 8.92, 20.346], [8.992, 10.026, 21.904], [5.566, 4.855, 21.889], [0.543, 5.096, 16.453], [0.544, 1.16, 21.49], [0.295, 8.863, 23.764], [9.051, 3.284, 25.57], [3.798, 8.862, 23.761], [5.377, 7.405, 21.604], [5.473, 2.543, 13.495], [3.802, 6.14, 23.562], [5.505, 2.263, 21.713], [4.628, 2.19, 15.768], [7.293, 8.861, 23.763], [9.043, 9.975, 24.047], [7.296, 6.142, 23.562], [9.044, 0.84, 25.52], [8.934, 5.378, 21.807], [0.304, 5.893, 21.237], [5.546, 9.979, 24.05], [7.303, 3.612, 23.754], [2.048, 3.282, 25.564], [5.792, 0.888, 14.77], [7.69, 0.942, 15.507], [7.101, 6.162, 21.371], [3.681, 4.561, 20.09], [0.299, 6.143, 23.561], [5.551, 4.728, 24.039], [5.547, 0.844, 25.527], [0.295, 7.386, 25.15], [2.761, 3.307, 17.922], [3.797, 7.386, 25.15], [3.888, 9.855, 20.251], [9.043, 8.53, 25.575], [8.179, 8.748, 17.662], [3.92, 1.001, 21.386], [4.491, 1.842, 19.499], [2.014, 9.134, 19.803], [0.297, 2.139, 25.144], [2.046, 6.087, 25.517], [3.801, 3.611, 23.752], [2.047, 0.84, 25.517], [0.295, 0.892, 23.561], [8.865, 4.352, 18.31], [7.285, 1.227, 21.469], [7.293, 7.386, 25.151], [2.211, 2.244, 21.044], [5.496, 3.586, 20.037], [2.046, 9.974, 24.045], [4.436, 8.699, 16.816], [3.786, 6.093, 21.449], [10.484, 7.78, 20.597], [2.021, 10.224, 21.889], [6.078, 7.774, 16.159], [2.68, 7.437, 20.552], [3.804, 0.892, 23.563], [2.046, 8.529, 25.573], [9.15, 9.168, 20.139], [2.029, 5.117, 21.974], [7.294, 0.892, 23.564], [0.299, 3.612, 23.75], [5.544, 8.533, 25.579], [2.05, 4.726, 24.039], [9.047, 6.089, 25.519], [5.549, 3.286, 25.565], [7.418, 0.18, 17.622], [4.015, 1.826, 11.366], [5.682, 10.274, 21.956], [10.041, 0.096, 16.185], [0.599, 2.538, 18.656], [1.439, 5.602, 12.473], [7.734, 4.045, 14.685], [5.867, 0.134, 12.766], [5.679, 5.682, 17.564], [1.903, 3.76, 19.604], [5.573, 3.907, 17.923], [1.218, 9.631, 16.438], [7.707, 6.181, 16.9], [5.81, 2.213, 11.483], [7.241, 10.388, 19.846], [6.294, 5.617, 19.537], [0.534, 8.698, 14.824], [0.345, 10.413, 19.902], [1.243, 2.991, 16.474], [9.662, 1.894, 11.718], [9.652, 1.173, 13.656], [7.361, 2.893, 20.142], [1.76, 6.507, 17.309], [7.632, 2.814, 12.142], [9.243, 2.943, 19.343], [2.612, 3.787, 15.098], [9.017, 4.649, 16.2], [7.65, 7.876, 20.526], [5.46, 0.094, 16.907], [3.771, 1.387, 17.59], [4.353, 3.855, 14.666], [2.028, 0.889, 16.228], [3.947, 6.407, 17.587], [0.157, 3.887, 20.612], [1.913, 3.125, 12.127], [2.611, 8.146, 16.098]]}, "structure_after_r2SCAN": {"cell_angstrom": [10.5, 10.5, 31.0], "elements": "O O Si O O O O O O Si Si O Si Si Si O O O Si O O O Si O O O Si Si O O Si O O O Si O Si O O Si O O O O O Si O Si O Si Si O O Si Si Si O O O O O Si O O O O Si Si O O O O Hf O O Hf Hf O O Hf O O O Hf O O O O O O O O O Hf O O O Hf Hf O O Hf O Hf O O Hf O Hf O Hf O O O Hf O Hf Hf O O O O O Hf Hf O Hf Hf Hf Hf O O O O O O Hf O O O O Hf O O In O O O O O O O Nb Nb O Nb O Nb O O O O In In O O In O Nb O In O O In Nb O O O O O", "tags": "011110111000001011111011111000010110111000100010011000110110111011010101211221211111222112112222112221111222212121111222221121121111112211222222111111111111111111111111111111111111", "positions_angstrom": [[4.499, 5.243, 8.245], [2.165, 2.446, 9.592], [7.892, 4.231, 12.948], [9.762, 2.746, 15.561], [3.472, 9.128, 12.283], [5.368, 9.921, 8.075], [9.788, 6.107, 10.964], [9.701, 0.194, 10.49], [6.99, 5.472, 12.389], [0.792, 3.009, 8.896], [7.914, 2.068, 6.621], [8.447, 5.785, 8.755], [2.76, 0.124, 5.881], [0.438, 2.083, 6.111], [8.796, 6.844, 9.926], [2.792, 8.955, 5.468], [3.954, 4.774, 12.77], [9.524, 8.243, 9.602], [9.717, 8.278, 13.809], [9.856, 6.654, 13.642], [1.13, 8.743, 10.981], [0.823, 3.657, 5.726], [4.942, 9.274, 12.925], [6.277, 1.043, 10.069], [9.39, 8.815, 12.321], [4.675, 9.64, 14.515], [2.426, 2.011, 11.094], [3.788, 9.513, 8.268], [1.086, 4.467, 8.177], [6.609, 2.054, 5.616], [2.963, 7.455, 6.298], [5.122, 6.352, 10.621], [4.731, 3.863, 5.991], [5.471, 3.795, 10.319], [4.523, 5.074, 9.846], [4.02, 1.155, 5.462], [2.572, 4.667, 11.946], [8.482, 8.383, 14.88], [7.45, 7.336, 10.665], [8.201, 5.135, 7.298], [9.337, 1.757, 5.868], [6.716, 5.608, 6.729], [9.539, 4.306, 12.746], [8.079, 3.522, 7.325], [2.84, 0.066, 7.5], [6.01, 0.874, 8.491], [8.774, 1.533, 18.037], [5.057, 2.26, 6.149], [9.622, 5.495, 6.527], [10.312, 5.706, 12.412], [6.318, 6.754, 11.629], [3.342, 8.028, 7.775], [1.396, 0.926, 5.421], [5.08, 5.308, 6.716], [2.455, 9.622, 11.134], [7.684, 7.944, 16.223], [7.493, 1.018, 7.812], [1.833, 0.589, 11.531], [5.317, 5.333, 15.355], [1.676, 6.366, 6.315], [3.01, 4.904, 10.401], [9.272, 1.296, 14.996], [10.146, 3.091, 10.003], [4.261, 6.503, 5.918], [3.398, 9.678, 9.826], [2.828, 9.96, 17.632], [0.707, 5.04, 6.665], [10.041, 9.192, 10.845], [0.707, 1.94, 7.693], [5.296, 8.382, 18.282], [5.08, 1.998, 7.762], [5.785, 7.916, 12.64], [8.961, 4.852, 23.668], [0.786, 8.558, 17.656], [1.251, 5.67, 18.872], [3.709, 2.265, 24.774], [7.209, 2.266, 24.776], [9.132, 2.158, 20.984], [5.458, 6.214, 25.149], [5.664, 9.043, 20.043], [8.966, 10.207, 21.483], [5.497, 4.977, 21.527], [0.474, 5.193, 16.125], [0.39, 1.205, 21.12], [0.205, 8.988, 23.392], [8.962, 3.41, 25.198], [3.709, 8.988, 23.389], [5.288, 7.514, 21.264], [5.509, 2.631, 13.344], [3.713, 6.266, 23.19], [5.42, 2.393, 21.367], [4.56, 2.309, 15.531], [7.203, 8.986, 23.391], [8.954, 10.1, 23.676], [7.207, 6.268, 23.19], [8.954, 0.966, 25.148], [8.863, 5.515, 21.446], [0.234, 6.039, 20.865], [5.457, 10.104, 23.678], [7.214, 3.738, 23.382], [1.958, 3.407, 25.192], [5.73, 0.961, 14.594], [7.633, 1.042, 15.292], [7.039, 6.306, 21.034], [3.62, 4.694, 19.737], [0.209, 6.268, 23.189], [5.462, 4.854, 23.667], [5.458, 0.969, 25.155], [0.206, 7.511, 24.778], [2.678, 3.434, 17.62], [3.708, 7.512, 24.778], [3.796, 9.972, 19.916], [8.953, 8.656, 25.203], [8.169, 8.902, 17.486], [3.819, 1.134, 21.027], [4.376, 1.98, 19.181], [1.917, 9.229, 19.463], [0.207, 2.264, 24.772], [1.957, 6.212, 25.145], [3.711, 3.736, 23.38], [1.957, 0.965, 25.145], [0.205, 1.017, 23.189], [8.738, 4.443, 17.976], [7.209, 1.362, 21.111], [7.204, 7.512, 24.78], [2.067, 2.339, 20.715], [5.427, 3.716, 19.697], [1.957, 10.099, 23.673], [4.362, 8.766, 16.538], [3.704, 6.206, 21.092], [10.399, 7.914, 20.194], [1.911, 10.316, 21.525], [6.102, 7.976, 15.907], [2.572, 7.542, 20.232], [3.715, 1.017, 23.191], [1.957, 8.655, 25.201], [9.063, 9.272, 19.676], [1.943, 5.213, 21.596], [7.205, 1.018, 23.192], [0.209, 3.737, 23.378], [5.454, 8.659, 25.207], [1.961, 4.851, 23.667], [8.958, 6.214, 25.147], [5.46, 3.412, 25.193], [7.31, 0.341, 17.385], [3.997, 1.842, 11.318], [5.583, 10.418, 21.609], [9.991, 0.175, 15.963], [0.529, 2.656, 18.343], [1.415, 5.659, 12.43], [7.624, 4.074, 14.506], [5.784, 0.17, 12.634], [5.678, 5.843, 17.262], [1.826, 3.876, 19.29], [5.487, 4.062, 17.59], [1.188, 9.752, 16.122], [7.721, 6.36, 16.64], [5.781, 2.284, 11.391], [7.129, 10.519, 19.524], [6.286, 5.731, 19.21], [0.544, 8.916, 14.458], [0.268, 10.514, 19.503], [1.198, 3.111, 16.145], [9.578, 1.906, 11.554], [9.576, 1.156, 13.445], [7.251, 2.923, 19.708], [1.728, 6.586, 16.954], [7.636, 2.91, 11.959], [9.171, 3.055, 19.017], [2.665, 4.062, 14.958], [8.965, 4.773, 15.904], [7.58, 8.04, 20.257], [5.378, 0.216, 16.668], [3.665, 1.495, 17.299], [4.392, 4.002, 14.497], [1.981, 1.014, 15.894], [3.932, 6.574, 17.249], [0.05, 4.074, 20.217], [1.91, 3.168, 12.108], [2.553, 8.213, 15.777]]}, "run_times": ["melt and quench of 2 cells with the learned potential PET-MAD, 64 runs (180 atoms): 2,372 to 5,645 s each on 4 vCPUs (AMD EPYC, Intel Xeon).", "r²SCAN relaxation, 128 runs (180 atoms): 135 to 1,018 s each on 16 vCPUs (AMD EPYC, Intel Xeon).", "HSE06 single point, 4 runs (180 atoms): 771 to 895 s each on 16 vCPUs (AMD EPYC)."]}